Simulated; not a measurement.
{"material": "amorphous Hf₀.₆Ta₀.₄O₁.₃₄N₀.₅₇ on Si", "family": "amorphous insulators on silicon, germanium and other cubic channels", "design": {"channel": "Si", "host": "Hf", "guest": "Ta", "share": 0.4, "nitrogen": 0.3}, "what": "one cell of amorphous Hf₀.₆Ta₀.₄O₁.₃₄N₀.₅₇", "formula": "Hf21Ta14N20O47", "method": "Quenched from the melt with the learned potential PET-MAD, which also gave the vibrations, and relaxed with its cell in r²SCAN (our DFT code). The gap with vibrations is from one snapshot, so its difference from the gap at rest is noisy. A gap is at Γ. It passes over one filled level for every 20 anions, and up to as many empty ones that are spread over fewer than ten atoms. The optical permittivity is from r²SCAN in VASP.", "check_against_measurements": {"summary": "This method failed its check, against internal photoemission from one group on 12 channels and photoemission from seven groups on silicon. Between channels, a change in the insulator's conduction edge over the channel's valence edge was 0.68 eV off (root mean square), where 0.5 was allowed and predicting no change gives 0.70. A change of insulator was 0.69 eV off for electrons, against 0.64, and 0.87 for holes, against 0.92. Without silica, both were about twice as far off as predicting no change. Against internal photoemission, the conduction edges of insulators other than silica lay 0.5 eV too low on silicon, on average, and 0.5 eV too high on germanium. Barriers for holes were 0.7 eV too high on average, and Al₂O₃'s and HfO₂'s on silicon 0.9 to 2.3 eV too high. Nine of the alloy channels weren't compared, SiGe among them. The channel's gap, which the barrier for electrons subtracts, is unchecked, as are the density, the permittivity and the bonds.", "properties": {}}, "caveats": ["By our own rule, a cell is partly crystallised if its cations' strongest Bragg peak is over half a perfect crystal's. Glassy ones have 0.15 to 0.4 of it, and some lie between.", "The hybrid's gaps of these glasses can miss those of real films by about 2 eV either way. Silica's is 9.9 eV against a measured 8.9 (Afanas'ev and Stesmans, 2000)."], "quench_ps": 13.8, "partly_crystallised": false, "density_g_cm3": 9.005, "optical_permittivity_zz": 5.01, "gap_ev": {"r2scan": 3.149, "hse06": 4.021, "dielectric_dependent_pbe0": 4.371, "dielectric_dependent_pbe0_with_vibrations": 4.144}, "cations": {"Hf": {"anions_around": 6.0, "median_bond_angstrom": 2.112}, "Ta": {"anions_around": 5.929, "median_bond_angstrom": 2.023}}, "largest_force_left_ev_angstrom": 0.1, "structure_from_learned_potential": {"lattice_angstrom": [[11.164, 0.0, 0.0], [0.0, 11.164, 0.0], [0.0, 0.0, 11.164]], "sites_fractional": [["O", 0.093, 0.6796, 0.8418], ["N", 0.2986, 0.9842, 0.2182], ["O", 0.0688, 0.5372, 0.4452], ["O", 0.7843, 0.7889, 0.2514], ["Hf", 0.7501, 0.3667, 0.3058], ["Ta", 0.6873, 0.3994, 0.7237], ["N", 0.2291, 0.6647, 0.5842], ["Ta", 0.0512, 0.2063, 0.6546], ["O", 0.2293, 0.7794, 0.3596], ["N", 0.8325, 0.9475, 0.0436], ["Hf", 0.9204, 0.4974, 0.5554], ["O", 0.5479, 0.0293, 0.1475], ["Ta", 0.1081, 0.4915, 0.8608], ["O", 0.0623, 0.3489, 0.5569], ["N", 0.198, 0.1352, 0.6825], ["Hf", 0.9022, 0.9757, 0.6518], ["Hf", 0.2701, 0.0171, 0.0292], ["Hf", 0.1801, 0.9677, 0.3538], ["N", 0.0034, 0.9842, 0.2862], ["Hf", 0.7129, 0.0978, 0.0991], ["O", 0.2022, 0.5768, 0.9895], ["Ta", 0.98, 0.0321, 0.9405], ["O", 0.9106, 0.7023, 0.0711], ["Hf", 0.4773, 0.5862, 0.2143], ["O", 0.3941, 0.2458, 0.5628], ["O", 0.2237, 0.8389, 0.7602], ["O", 0.7231, 0.3166, 0.8902], ["O", 0.0457, 0.8805, 0.6134], ["N", 0.4584, 0.428, 0.0989], ["N", 0.4085, 0.6355, 0.857], ["Ta", 0.2418, 0.4516, 0.1261], ["N", 0.6566, 0.7667, 0.85], ["N", 0.358, 0.0569, 0.8525], ["Hf", 0.9015, 0.2891, 0.8761], ["N", 0.6686, 0.741, 0.5012], ["O", 0.4412, 0.8259, 0.6233], ["O", 0.8559, 0.3546, 0.6995], ["N", 0.9402, 0.1209, 0.7781], ["O", 0.2857, 0.4255, 0.4579], ["N", 0.0445, 0.5403, 0.6886], ["Ta", 0.4577, 0.9219, 0.2398], ["Hf", 0.7949, 0.6216, 0.1751], ["Hf", 0.2636, 0.7318, 0.9065], ["Hf", 0.7433, 0.9112, 0.8739], ["N", 0.1309, 0.1099, 0.9509], ["O", 0.7958, 0.4427, 0.1422], ["O", 0.6479, 0.0658, 0.4808], ["Ta", 0.938, 0.8534, 0.1487], ["O", 0.84, 0.9268, 0.4766], ["Hf", 0.619, 0.5661, 0.484], ["Ta", 0.3108, 0.2607, 0.4106], ["O", 0.7596, 0.0451, 0.2618], ["O", 0.2865, 0.3181, 0.2388], ["O", 0.3577, 0.1751, 0.0469], ["O", 0.9606, 0.4524, 0.9301], ["O", 0.9989, 0.7353, 0.2849], ["N", 0.808, 0.5464, 0.3812], ["O", 0.5901, 0.4914, 0.3165], ["Ta", 0.1881, 0.4866, 0.5848], ["Hf", 0.8327, 0.7461, 0.4249], ["O", 0.0702, 0.905, 0.047], ["O", 0.9214, 0.8981, 0.8244], ["O", 0.7469, 0.5252, 0.6184], ["Hf", 0.1317, 0.6207, 0.3046], ["N", 0.6472, 0.2644, 0.1536], ["O", 0.8709, 0.2421, 0.3441], ["O", 0.6156, 0.2474, 0.6844], ["O", 0.4905, 0.049, 0.6505], ["Hf", 0.642, 0.4153, 0.0379], ["Ta", 0.346, 0.7633, 0.4919], ["O", 0.3305, 0.8522, 0.0072], ["O", 0.8836, 0.1676, 0.0117], ["O", 0.4325, 0.294, 0.8403], ["O", 0.0907, 0.4814, 0.1918], ["O", 0.482, 0.8982, 0.4048], ["O", 0.2046, 0.3655, 0.9694], ["Ta", 0.8818, 0.0682, 0.3703], ["O", 0.6422, 0.0612, 0.9204], ["N", 0.4642, 0.2018, 0.3519], ["Hf", 0.6001, 0.904, 0.5586], ["N", 0.2961, 0.585, 0.2176], ["Ta", 0.5546, 0.2015, 0.5075], ["O", 0.2697, 0.9333, 0.5121], ["O", 0.6594, 0.3286, 0.4653], ["O", 0.531, 0.4732, 0.6315], ["O", 0.9363, 0.6893, 0.5673], ["N", 0.2525, 0.4379, 0.7379], ["Hf", 0.4553, 0.2535, 0.1692], ["Hf", 0.4276, 0.4677, 0.7772], ["Ta", 0.5694, 0.651, 0.9235], ["Hf", 0.2494, 0.226, 0.856], ["O", 0.9573, 0.1129, 0.5369], ["Hf", 0.5178, 0.1346, 0.8101], ["O", 0.1943, 0.1418, 0.4083], ["O", 0.0747, 0.3098, 0.7991], ["N", 0.6322, 0.608, 0.0857], ["O", 0.7244, 0.9529, 0.6933], ["O", 0.449, 0.6457, 0.4245], ["Hf", 0.3117, 0.9816, 0.6866], ["O", 0.4799, 0.7683, 0.1877], ["Ta", 0.0862, 0.7256, 0.6727], ["N", 0.6116, 0.4976, 0.8552]]}, "structure_after_r2scan": {"lattice_angstrom": [[11.156, 0.286, 0.055], [0.286, 11.0, -0.064], [0.055, -0.064, 10.999]], "sites_fractional": [["O", 0.0765, 0.6775, 0.8604], ["N", 0.3154, 0.9966, 0.2414], ["O", 0.0521, 0.5543, 0.4509], ["O", 0.8079, 0.7825, 0.2394], ["Hf", 0.7449, 0.3825, 0.2998], ["Ta", 0.6746, 0.3941, 0.7253], ["N", 0.2065, 0.6651, 0.6082], ["Ta", 0.0654, 0.1969, 0.646], ["O", 0.2003, 0.78, 0.3709], ["N", 0.8637, 0.9405, 0.031], ["Hf", 0.9051, 0.4922, 0.5642], ["O", 0.5495, 0.0458, 0.1389], ["Ta", 0.0997, 0.4906, 0.8692], ["O", 0.0537, 0.3492, 0.5579], ["N", 0.2163, 0.1331, 0.6867], ["Hf", 0.9062, 0.9706, 0.6273], ["Hf", 0.2934, 0.0099, 0.0417], ["Hf", 0.1816, 0.9801, 0.3657], ["N", 0.011, 0.9832, 0.2798], ["Hf", 0.7319, 0.0991, 0.0837], ["O", 0.1945, 0.5727, 0.9988], ["Ta", 0.9979, 0.0205, 0.9213], ["O", 0.7974, 0.7107, 0.9521], ["Hf", 0.4683, 0.6361, 0.2328], ["O", 0.4217, 0.2383, 0.5576], ["O", 0.205, 0.8559, 0.7916], ["O", 0.7181, 0.3205, 0.889], ["O", 0.0556, 0.8699, 0.5926], ["N", 0.4497, 0.4203, 0.0784], ["N", 0.381, 0.6403, 0.8545], ["Ta", 0.2704, 0.4487, 0.1196], ["N", 0.601, 0.7992, 0.8066], ["N", 0.3757, 0.0472, 0.8629], ["Hf", 0.9015, 0.2887, 0.8682], ["N", 0.6485, 0.7301, 0.4972], ["O", 0.4181, 0.8099, 0.6339], ["O", 0.8484, 0.3493, 0.6956], ["N", 0.9543, 0.1084, 0.7649], ["O", 0.2799, 0.4222, 0.4678], ["N", 0.0271, 0.5409, 0.6998], ["Ta", 0.4848, 0.9812, 0.2844], ["Hf", 0.7691, 0.6574, 0.1141], ["Hf", 0.2381, 0.7411, 0.9353], ["Hf", 0.7601, 0.8712, 0.8684], ["N", 0.1419, 0.0931, 0.959], ["O", 0.7748, 0.4783, 0.1352], ["O", 0.7504, 0.1121, 0.5052], ["Ta", 0.9668, 0.868, 0.1573], ["O", 0.854, 0.9096, 0.4572], ["Hf", 0.6031, 0.5512, 0.4863], ["Ta", 0.3281, 0.2596, 0.4142], ["O", 0.7609, 0.0381, 0.2519], ["O", 0.3217, 0.3248, 0.2496], ["O", 0.3513, 0.1812, 0.048], ["O", 0.9535, 0.4469, 0.9386], ["O", 0.0127, 0.6988, 0.187], ["N", 0.7974, 0.5339, 0.403], ["O", 0.578, 0.5047, 0.3051], ["Ta", 0.172, 0.4888, 0.5902], ["Hf", 0.8111, 0.7335, 0.427], ["O", 0.0995, 0.8766, 0.0407], ["O", 0.9407, 0.8701, 0.7974], ["O", 0.7289, 0.5242, 0.6286], ["Hf", 0.1261, 0.6088, 0.2928], ["N", 0.6579, 0.27, 0.137], ["O", 0.8683, 0.2463, 0.3267], ["O", 0.6211, 0.2362, 0.6815], ["O", 0.5074, 0.0374, 0.6594], ["Hf", 0.6264, 0.4308, 0.032], ["Ta", 0.31, 0.7534, 0.5067], ["O", 0.3578, 0.8369, 0.0196], ["O", 0.8932, 0.1618, 0.9981], ["O", 0.4328, 0.2868, 0.8394], ["O", 0.1215, 0.4513, 0.2111], ["O", 0.5587, 0.9838, 0.4483], ["O", 0.1998, 0.3635, 0.9739], ["Ta", 0.8673, 0.0804, 0.3723], ["O", 0.6648, 0.0426, 0.9169], ["N", 0.482, 0.1752, 0.3435], ["Hf", 0.5913, 0.8625, 0.6192], ["N", 0.2962, 0.6013, 0.2075], ["Ta", 0.5779, 0.1665, 0.5026], ["O", 0.2826, 0.9357, 0.5128], ["O", 0.6448, 0.3247, 0.4481], ["O", 0.5167, 0.4644, 0.6348], ["O", 0.9017, 0.6958, 0.5891], ["N", 0.2408, 0.4341, 0.7423], ["Hf", 0.4716, 0.2429, 0.162], ["Hf", 0.4124, 0.4661, 0.7835], ["Ta", 0.538, 0.6758, 0.9051], ["Hf", 0.2535, 0.2197, 0.8646], ["O", 0.9906, 0.0987, 0.5182], ["Hf", 0.5314, 0.1255, 0.8152], ["O", 0.2022, 0.1579, 0.4224], ["O", 0.0738, 0.3011, 0.7998], ["N", 0.5886, 0.6425, 0.0789], ["O", 0.7427, 0.9317, 0.691], ["O", 0.4272, 0.6434, 0.4354], ["Hf", 0.3144, 0.9683, 0.7071], ["O", 0.5022, 0.8118, 0.2677], ["Ta", 0.0467, 0.7282, 0.6933], ["N", 0.5954, 0.511, 0.8531]]}, "run_times": ["r²SCAN and HSE06 on the channel's crystal in our DFT code (8 atoms): 26 s on 16 vCPUs (Intel Xeon).", "melt, quench and vibrations of the glass with PET-MAD, 6 runs (102 atoms): 3,361 to 5,894 s each on 4 vCPUs (AMD EPYC).", "r²SCAN relaxation of the glass in our DFT code, 6 runs (102 atoms): 476 to 1,378 s each on 16 vCPUs (Intel Xeon).", "levels of the glass in our DFT code, once with HSE06 and twice with dielectric-dependent PBE0, 6 runs (102 atoms): 443 to 1,097 s each on 16 vCPUs (AMD EPYC, Intel Xeon).", "melt and quench of the insulator on the channel with PET-MAD, 10 runs (218 atoms): 842 to 1,650 s each on 16 vCPUs (AMD EPYC, Intel Xeon).", "r²SCAN relaxation of the stack in our DFT code, 10 runs (218 atoms): 162 to 438 s each on 16 vCPUs (AMD EPYC, Intel Xeon)."]}